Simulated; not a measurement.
{"formula": "Tl2PdI2Cl4", "space_group": "C2/m", "property": "refractive index and optical absorption", "method": {"name": "r²SCAN+rVV10 by independent particles, moved to HSE06's gap, without excitons, local fields, phonons or spin–orbit coupling", "program": "dft", "known_error": "In our tests on 54 crystals with direct gaps over 1.2 eV, it missed the refractive index measured below the gap by 3% on average, while Abbe numbers were about a quarter too high, and absorption near the edge was often only half the measured."}, "notes": ["If p, d or f levels of Tl and I form a band edge, spin–orbit coupling mixes them, which can shrink the spread between polarisations.", "The onsets share the error of HSE06's gap. We have no test on such crystals, and in our tests on nine compounds of Pd, Pt or Ir without moments, none an oxide, fluoride or chloride, HSE06 missed the measured gap by 0.3 eV on average, either way.", "In our tests on five halides of Tl or Pb, HSE06's gap with the coupling was 0.4 to 1.0 eV narrower than the measured one.", "Coordinates of k are in the reciprocal axes of the conventional cell."], "caution": "Some of these results are doubtful; see the notes after them.", "values": {"refractive_index_at_long_wavelengths": 2.98, "electronic_permittivity": 9.67, "refractive_index_at_589_nm": 2.33, "refractive_index_at_589_nm_by_polarisation": {"at 54° from a": 1.74, "at 14° from c": 2.62, "along b": 2.62}, "birefringence_at_long_wavelengths": 1.938, "birefringence_at_589_nm": 0.889, "abbe_number": null, "onset_of_direct_absorption_at_1_per_μm_eV": 1.18, "onset_above_band_gap_eV": 0.02, "onset_of_direct_absorption_at_10_per_μm_eV": 1.25, "direct_absorption_at_589_nm_per_μm": 6.1, "efficiency_of_an_ideal_solar_cell_0.5_μm_thick_by_direct_absorption_percent": 32.8}, "structure": {"cell": {"a": 11.119, "b": 7.118, "c": 8.761, "beta": 129.89}, "sites": [["Tl", "4i", 0.2543, 0, 0.7687], ["Pd", "2a", 0, 0, 0], ["I", "4i", 0.3335, 0, 0.3678], ["Cl", "8j", 0.0362, 0.2315, 0.8475]], "relaxed_in": "r²SCAN+rVV10", "starting_structure": "a calculated one, made by putting other elements into a structure from the Materials Project or the Crystallography Open Database and relaxing it with the learned potential PET-OMat"}, "ground_state": {"method": "r²SCAN+rVV10", "program": "dft", "energy_above_hull_meV_per_atom": 15, "magnetic_order": "none"}, "notes_on_the_results": {"notes": ["Every transition is moved up by 0.59 eV, which makes the least direct gap 1.18 eV, as in HSE06. That is also its band gap, to within 0.02 eV.", "The transition across r²SCAN+rVV10's least direct gap, at the zone-boundary point k = (1, 0, −1), is allowed: its Kane energy 2|p|²/m is 2.52 eV, as a mean over polarisations.", "Some polarisation reaches 1 per μm at 1.18 eV, and at 1.87 eV all of them do, a spread of 0.69 eV. The first polarisation lies perpendicular to the bc plane and the last at 9° from c, 84° apart.", "Up to 8 eV, the mean ε₂, smoothed by 0.1 eV, has peaks of 18 at 1.4 eV, 7.0 at 2.4 eV, 5.4 at 3.2 eV and 5.8 at 5.5 eV.", "Light of 589 nm lies above the direct gap, so the index there is the real part of a complex one, which we haven't tested and which can change fast with the wavelength. The mean index rises by 0.6311 from 656 to 486 nm, for an Abbe number of 2.1, which doesn't count, since the crystal absorbs at or near those wavelengths.", "The mean indices, the absorption, its onsets and the efficiency are from n and k averaged over the three principal polarisations, whose permittivities are the eigenvalues of the complex tensor. The electronic permittivity is the mean of those eigenvalues in the static limit, and so needn't be the mean index squared. At 589 nm the three polarisations have indices of 1.74, 2.62 and 2.62, and coefficients 4πk/λ of 15, 2.2 and 1.2 per μm. The onsets that are given for single polarisations are for linear ones, which needn't be these. Where the polarisations differ much, a real film or powder can be far from their mean, depending on its grains' size and orientation.", "Sunlight (AM1.5G) offers 41.9 mA/cm² above the band gap of 1.16 eV, of which a film 500 nm thick on a mirror, with no reflection at its front, absorbs 41.1. With only the radiative loss of a perfect absorber with that gap, a film's efficiency would be 32.8%.", "Spin–orbit coupling, which is left out, narrows the band gap by 0.07 eV, but hardly changes the least direct one.", "The remaining notes are on the crystal's structure and ground state.", "The crystal's relaxation moved far from the starting structure.", "In our tests on compounds of Rh, Ir, Pd, Pt or Au with oxygen or a halogen, so narrow a gap in r²SCAN+rVV10 was typically 45 to 65% narrower than HSE06's, which may itself be too wide."]}, "run_times": {"this_property": ["HSE06 single point with band energies (9 atoms, 63 k-points, bands at 4 k-points): 28 s on 16 vCPUs (Intel Xeon).", "r²SCAN+rVV10 single point with independent-particle optics (9 atoms, 120 k-points, 60-point k-mesh for the optics, 106 bands, k·p interpolation between the k-points): 49 s on 4 vCPUs (AMD EPYC).", "r²SCAN+rVV10 single point with independent-particle optics (9 atoms, 120 k-points, 1 k-point for the optics, 20 empty bands): 32 s on 4 vCPUs (AMD EPYC).", "Together these used 13 vCPU-minutes."]}}